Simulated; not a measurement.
{"formula": "Sc4Ru7Ge6", "space_group": "Im-3m", "property": "vacancy", "of": {"defect": "Ru vacancy", "site": ["Ru", "12d", 0.25, 0, 0.5], "charge": 0}, "method": {"name": "r²SCAN supercell, relaxed in a fixed cell", "program": "dft", "known_error": "In 25 pure metals the vacancy's energy was 0.3 eV from the measured one on average and up to 1.1 eV off; no alloy or metallic compound was checked, and of magnetic compounds only two oxides, whose O vacancies were 0.3 and 0.9 eV too high."}, "notes": ["It is in a supercell of 68 atoms that repeats every 11.5 Å.", "An element's sites are numbered in the order in which the structure lists them."], "caution": "Some of these results are doubtful; see the notes after them.", "structure": {"cell": {"a": 8.11}, "sites": [["Sc", "8c", 0.25, 0.25, 0.25], ["Ru", "2a", 0, 0, 0], ["Ru", "12d", 0.25, 0, 0.5], ["Ge", "12e", 0.3104, 0, 0]], "relaxed_in": "r²SCAN", "starting_structure": "a calculated one from the Materials Project"}, "values": {"formation_energy_with_its_atom_put_in_its_element_eV": 1.51, "the_same_with_no_atom_moved_eV": 1.69, "element_as": "hcp Ru (space group P6_3/mmc)", "change_of_net_moment_muB": 0.0}, "ground_state": {"method": "r²SCAN", "program": "dft", "energy_above_hull_meV_per_atom": 12, "magnetic_order": "none"}, "notes_on_the_results": {"notes": ["Of the sites that DFT relaxed, the cheapest is Ru2.", "Relaxing moves the nearest atoms: 4 Ge by 0.09 Å inwards; 4 Sc by 0.02 Å outwards; 4 Ru by 0.03 Å outwards.", "A learned potential (PET-OMat) gave DFT its first guesses, and found no other low minimum by pushing the atoms around this vacancy. Also relaxed: Ru1, 0.50 eV higher (its largest move is Ge's 0.06 Å). That comparison is only on the relaxation's coarser k-points.", "The crystal lies above a mixture that has elemental Ru, so Ru's chemical potential in it may be above the element's, which would raise the energy by as much."]}, "run_times": {"this_property": ["The learned potential PET-OMat, relaxations of a supercell with a vacancy (67 atoms, 2 defect positions): 35 s on 16 vCPUs (Intel Xeon).", "r²SCAN relaxation in a fixed cell, 3 runs (16 k-points): from 20 s (67 atoms, 5 steps) to 47 s (68 atoms, 4 steps) on 16 vCPUs (Intel Xeon), summing to 1.9 min.", "r²SCAN single point, 6 runs (67 atoms): from 22 s (16 k-points, spin-polarised) to 3.1 min (5×5×5 k-mesh) on 16 vCPUs, summing to 5.6 min.", "r²SCAN single point, 3 runs: from 9 s (17 atoms, 4×4×4 k-mesh) to 47 s (17 atoms, 500 k-points) on 4 vCPUs (Intel Xeon), summing to 88 s.", "Together these used 2.2 vCPU-hours.", "Its runs, timed or not, include those on the perfect crystal, but not any shared ones behind its element's energy."]}}